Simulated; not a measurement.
{"formula": "PbLaPaO2", "space_group": "I4mm", "property": "optical response and colour of a metal", "method": {"name": "r²SCAN", "program": "dft", "known_error": "In our tests on 21 metals, its reflectance near 633 nm missed the measured one by 4 percentage points in the median, but by 19 to 28 in copper, TiN and AuAl₂, and in an earlier test by 38 in VN."}, "notes": ["The spectrum is that of independent particles, without local fields or spin–orbit coupling. The free electrons' damping isn't calculated, but taken as 0.1 eV. The transitions between bands are smeared by 0.1 eV, and their lifetimes, which would smooth peaks and dips, are left out.", "A reflectance is a flat surface's at normal incidence, and the colour is that of its mirror reflection in daylight. They and ε are means over polarisations. The film is free-standing and has that mean ε, and the sunlight is AM1.5G. The sphere is far smaller than the wavelength, and a value for a range is a mean over photon energy. The dip is the lowest clear local minimum from 390 to 750 nm, and its place is only rough.", "These are the figures of the magnetic order that is given, and can change much with that order. The plasma energy and colour can be far off if the moments are false. Correlation, which makes the electrons of a narrow f band heavier, is left out, so the real plasma energies are probably lower. r²SCAN misplaces the f levels of La and Pa, so the transitions from or to them are unreliable.", "The lowest plasmon is taken as the first energy at which ε₁ rises through zero with an ε₂ under 2, or under 5 if that zero is sharp. The strongest peak of energy loss can lie far higher. Over 8 eV ε₁ often grazes zero, so the plasmon can be many eV wide, and another zero could have counted. Its energy hasn't been tested against measurement.", "The remaining notes are on the crystal's structure and ground state.", "Few compounds of Pa have been made, so a missing competing phase is likelier than usual.", "A partly filled 5f shell has several states in r²SCAN, and a calculation can end in one that is up to 0.1 eV per atom above the lowest, with another gap and another ranking of the magnetic orders. In our tests, r²SCAN's volumes for metals with moments on uranium, plutonium or americium ran from 6% too small to 15% too large.", "The ground state's moments on protactinium are the spins alone, without the orbital moments that spin–orbit coupling brings. The real moments on protactinium, and their order, may be quite different, and in many such metals they vanish.", "DFT can miss strong correlation in the 5f bands of protactinium, so the real states at the Fermi level may be quite different.", "Without a U, r²SCAN can turn an insulating oxide or halide with moments into a metal.", "r²SCAN can give a metal moments that are too large, or that the real one lacks, and can choose the wrong order."], "values": {"unscreened_plasma_energy_of_free_electrons_eV": 2.97, "least_unscreened_plasma_energy_over_polarisations_eV": 1.17, "polarisation_of_plasmon_and_onset": "across c", "lowest_plasmon_eV": 14.52, "interband_onset_eV": null, "reflectance_percent": {"450 nm": 40, "550 nm": 39, "633 nm": 37, "650 nm": 37}, "permittivity_at_633_nm": {"ε1": 6.6, "ε2": 9.8}, "dip_in_reflectance": {"wavelength_nm": 660, "reflectance_percent": 37}, "interband_ε2": {"0.5 eV": 13, "0.75 eV": 19, "1 eV": 13, "1.25 eV": 8.9, "1.5 eV": 9.7, "2 eV": 10, "3 eV": 8.9, "5 eV": 5.9}, "colour_CIELAB": {"L*": 69, "a*": -3, "b*": -1, "C*": 3}, "sunlight_absorbed_by_an_opaque_piece_percent": 57, "daylight_through_a_10_nm_film_percent": 36, "width_of_hyperbolic_range_eV": 0.15, "absorption_of_a_small_sphere_in_water_um2_per_um3": {"400 to 700 nm": 18, "700 to 1350 nm": 8.6}, "mean_interband_ε2_from_800_to_2500_nm": 12}, "structure": {"cell": {"a": 3.961, "c": 13.572}, "sites": [["Pb", "2a", 0, 0, 0], ["La", "2a", 0, 0, 0.3434], ["Pa", "2a", 0, 0, 0.6542], ["O", "4b", 0, 0.5, 0.2349]], "relaxed_in": "r²SCAN", "starting_structure": "a guess, made by putting other elements into another crystal's structure, and relaxing or resizing it with learned potentials"}, "ground_state": {"method": "r²SCAN", "program": "dft", "energy_above_hull_meV_per_atom": 0, "magnetic_order": "ferromagnetic"}, "notes_on_the_results": {"notes": ["The free electrons' plasma energy is 2.97 eV (3.5 across c and 1.2 along c). The plasmon is given for light polarised across c, where the crystal conducts best. That polarisation's ε₁ first rises through zero at 1.35 eV, but with an ε₂ of 11 that is too damped to count as a plasmon. The lowest zero that is sharp, or has little loss, is the plasmon at 14.52 eV. By axis, the lowest plasmons are: none under 8 eV (a zero at 1.35 eV is too damped) across c and 5.83 eV (a zero at 0.22 eV is too damped) along c.", "Up to 8 eV, the mean ε₂ of the transitions between bands has local peaks of 20 at 0.8 eV, 12 at 2.4 eV and 5.3 at 6.5 eV. For light polarised across c, the ε₂ of the transitions between bands is already over 1 at 0.3 eV, the lowest energy that is looked at, so no onset is given. A clear window, in which it stays under 1 just above the plasmon, is looked for only where the plasmon lies under 5 eV.", "At 633 nm, depending on the polarisation, it reflects 35% across c and 40% along c, a contrast of 5 points.", "The absorption of a small sphere of it in water has no strong, clear peak between 0.5 and 5 eV, but rises to 58 μm² per μm³ by 5 eV. The sphere's plasmon needs ε₁ near −3.5 and a small ε₂.", "From 0.44 eV to 0.59 eV the crystal is hyperbolic: ε₁ is negative for one polarisation and positive for another, and in both larger in size than ε₂. The loss matters least at 0.49 eV, where ε is −42 + 28i across c and 9.5 + 6.0i along c. Its lower end is set by the positive ε₁, and just beyond it ε is 7.2 + 8.0i along c. Its upper end is set by the negative ε₁, and just beyond it ε is −18 + 19i across c.", "The remaining notes are on the crystal's structure and ground state.", "Spin–orbit coupling takes the ground state's largest spin moment from 0.64 to 0.43 μB."]}, "run_times": {"this_property": ["r²SCAN single point with independent-particle optics (5 atoms, 1,600 k-points, 55 empty bands, k·p interpolation between the k-points, spin-polarised): 14 min on 4 vCPUs (AMD EPYC)."]}}